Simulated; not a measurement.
{"formula": "Ag2NiO2", "space_group": "R-3m", "property": "a calculation that gave no result", "of": {"calculation": "a core-hole calculation", "settings": {"element": "Ni", "functional": "r2scan+u"}}, "method": {"name": "a core-hole calculation in r²SCAN+U, for the crystal as relaxed in r²SCAN+U (U = 2.4 eV on Ni)", "program": "dft"}, "notes": ["The remaining notes are on the crystal's structure and ground state.", "r²SCAN+U can choose the wrong magnetic order, or give one to a crystal that really has none."], "caution": "The crystal's structure or ground state is in some doubt; see the notes after the results.", "structure": {"cell": {"a": 2.967, "c": 23.437}, "sites": [["Ag", "6c", 0, 0, 0.2146], ["Ni", "3a", 0, 0, 0], ["O", "6c", 0, 0, 0.3788]], "relaxed_in": "r²SCAN+U (U = 2.4 eV on Ni)", "starting_structure": "a measured one from the Crystallography Open Database"}, "ground_state": {"method": "r²SCAN+U", "program": "dft", "energy_above_hull_meV_per_atom": 32, "magnetic_order": "antiferromagnetic"}, "notes_on_the_results": {"notes": ["The DFT code gave no binding energy, since with the hole the supercell's moments or occupations changed by more than it allows for a hole.", "The remaining notes are on the crystal's structure and ground state.", "The crystal comes out as a metal with its U, which suits insulators: a U favours moments, and an order of charges or orbitals that would open a gap can be missed."]}, "run_times": {"this_calculation": ["r²SCAN+U single point (10 atoms, 256 k-points, spin-polarised): 11 s on 4 vCPUs (AMD EPYC).", "r²SCAN+U ΔSCF core-level binding energy from a ground state and a core-hole run, with its final state rejected (160 atoms, 16 k-points, spin-polarised): 1.7 h on 16 vCPUs (AMD EPYC).", "Together these used 27 vCPU-hours."]}}